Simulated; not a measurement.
{"formula": "CsCoRhS3", "space_group": "P2_1/m", "property": "relaxed structure and formation energy", "method": {"name": "r²SCAN", "program": "dft", "known_error": "On compounds other than oxides and halides in our tests, it missed measured formation enthalpies by 0.06 eV per atom and volumes by 1.6% on average. Its competing phases and elements may have used any of our builds. Put on one zero, their energies agreed within 0.13 meV per atom in nine of ten, but about one magnetic run in fifty ended in another state."}, "notes": ["A learned potential took the relaxation's first steps, and DFT finished it. No distortion of lower symmetry was looked for, except any that an order of spins or orbitals brings, so the crystal may be unstable against one.", "The hull is built from a list of measured and predicted phases of these elements, in the same method. Most of those were relaxed by a learned potential and then loosely by DFT, which in a few left the potential's cell as it was.", "In our tests the cohesive energies of 22 transition metals missed by 0.4 eV per atom on average, and a compound carries its elements' errors in proportion.", "A label such as S1 counts that element's sites, in the structure's order.", "Our list of phases has no other structure of this formula, so none was compared.", "A non-collinear magnetic order, of which none was calculated, may be lower.", "Its gap is called direct or indirect in the zone of the magnetic cell, which is twice as large as the crystal's primitive cell and folds its bands.", "r²SCAN's large moments can open a gap in a chalcogenide or pnictide of Fe, Co or Ni that is really a metal, as FeSe is, though a real gap may also be over twice as wide.", "r²SCAN can choose the wrong magnetic order, or give one to a crystal that really has none."], "caution": "Some of these results are doubtful; see the notes after them.", "structure": {"cell": {"a": 8.637, "b": 3.689, "c": 9.593, "beta": 116.43}, "sites": [["Cs", "2e", 0.0144, 0.25, 0.2545], ["Co", "2e", 0.514, 0.25, 0.5975], ["Rh", "2e", 0.4792, 0.25, 0.1496], ["S", "2e", 0.3582, 0.25, 0.8759], ["S", "2e", 0.6536, 0.25, 0.4357], ["S", "2e", 0.7076, 0.25, 0.8488]], "relaxed_in": "r²SCAN", "before_relaxation": {"source": "a calculated one from the Alexandria database", "space_group": "P2_1/m", "cell": {"a": 8.655, "b": 3.683, "c": 9.418, "beta": 116.41}, "sites": [["Cs", "2e", 0.0164, 0.25, 0.2594], ["Co", "2e", 0.5175, 0.25, 0.6031], ["Rh", "2e", 0.4722, 0.25, 0.1545], ["S", "2e", 0.3599, 0.25, 0.8705], ["S", "2e", 0.6451, 0.25, 0.4457], ["S", "2e", 0.7154, 0.25, 0.8511]]}}, "values": {"formation_energy_eV_per_atom": -0.785, "energy_above_hull_meV_per_atom": 18, "cohesive_energy_eV_per_atom": 4.07, "band_gap_eV": 0.74, "gap_is_direct": false, "least_direct_gap_eV": 0.81, "density_g_per_cm3": 4.74, "volume_Å3_per_atom": 22.81, "magnetic_order": "antiferromagnetic", "kind_of_order_is_decided_in_this_method": true, "net_moment_μB_per_formula_unit": 0.0, "dimensions_of_bonding": 3, "is_polar": false, "nearest_neighbours_Å": {"Co–S": 2.24, "Rh–S": 2.35, "Cs–S": 3.43}, "neighbours": {"Cs": "8 S (7 at 3.43 to 3.60 and 1 at 4.19 Å), 2 Cs at 3.69 Å and 3 Co (1 at 4.10 and 2 at 4.11 Å) [1 more S at 5.00 Å]", "Co": "4 S (1 at 2.24, 2 at 2.28 and 1 at 2.35 Å) and 2 Co at 2.56 Å [CoS₄ tetrahedron, angles 106 to 113°]", "Rh": "6 S at 2.35 to 2.47 Å [RhS₆ octahedron, angles 81 to 101°]", "S1": "3 Rh (1 at 2.35 and 2 at 2.40 Å) and 2 Cs at 3.43 Å", "S2": "3 Co (2 at 2.28 and 1 at 2.35 Å), 1 Rh at 2.47 Å and 3 Cs (2 at 3.59 and 1 at 4.19 Å)", "S3": "1 Co at 2.24 Å, 2 Rh at 2.45 Å and 3 Cs (2 at 3.50 and 1 at 3.60 Å)"}, "shortest_distances_of_other_pairs_Å": {"Co–Rh": 3.03, "Rh–Rh": 3.56}, "lowest_mixture_of_other_formulas": [{"formula": "CsRh5S8", "space_group": "C2/m", "share_of_atoms": 0.467, "formation_energy_eV_per_atom": -0.709, "structure_is_from": "Alexandria"}, {"formula": "Cs2Co3S4", "space_group": "Ibam", "share_of_atoms": 0.45, "formation_energy_eV_per_atom": -0.855, "structure_is_from": "the Materials Project"}, {"formula": "Cs2CoS2", "space_group": "Ibam", "share_of_atoms": 0.083, "formation_energy_eV_per_atom": -1.049, "structure_is_from": "the Materials Project"}], "energy_above_that_mixture_meV_per_atom": 18}, "notes_on_the_results": {"notes": ["Through its 4 S, Co shares edges with 2 Co and 2 Rh, and corners with 2 Co (Co–S–Co 108°) and 1 Rh. Through its 6 S, Rh shares edges with 2 Co and 4 Rh, and a corner with 1 Co. That count leaves out Cs.", "The formation energy is relative to bcc Cs, ferromagnetic fcc Co (lower in r²SCAN than its usual form), fcc Rh and orthorhombic S₈.", "In its magnetic order, a distortion strains the crystal by up to 1.9% and shifts atoms by up to 0.07 Å, which is averaged out in the structure that is given."]}, "run_times": {"relaxation_and_ground_state": ["The learned potential PET-OMat, first guess at the structure, which DFT may not use (12 atoms): 8 s on 4 vCPUs (Intel Xeon).", "r²SCAN single point, 2 runs (12 atoms): 10 s (120 k-points, light settings) and 21 s (40 k-points, spin-polarised) on 4 vCPUs.", "r²SCAN single point, 16 runs (spin-polarised): from 5 s (12 atoms, 120 k-points, light settings) to 86 s (48 atoms, 36 k-points) on 16 vCPUs, summing to 7.0 min.", "r²SCAN relaxation, 4 runs: from 9 s (12 atoms, 144 k-points, 7 steps) to 2.5 min (48 atoms, 18 k-points, spin-polarised, 7 steps) on 16 vCPUs, summing to 4.3 min.", "r²SCAN single point, 2 runs (24 atoms, 60 k-points, spin-polarised, light settings): 13 to 31 s each on 16 vCPUs.", "r²SCAN single point with band energies, 2 runs (24 atoms, 72 k-points, spin-polarised): 54 s (bands at 156 k-points) and 1.7 min (bands at 52 k-points) on 16 vCPUs.", "Together these used 3.9 vCPU-hours."]}}